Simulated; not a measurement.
{"formula": "BaAg2GeTeSe3", "space_group": "P1", "property": "effective masses", "method": {"name": "r²SCAN+rVV10 without spin–orbit coupling or phonons, as the bare bands' conductivity masses, averaged over each edge's carriers at 300 K", "program": "The DFT code and BoltzTraP2 26.3.1"}, "notes": ["A carrier's mass is the harmonic mean over directions.", "The distance to the next band is the least at one k-point, among the states within 0.1 eV of the edge.", "Coordinates of k are in the reciprocal axes of the conventional cell.", "The remaining notes are on the crystal's structure and ground state.", "r²SCAN+rVV10 puts Cu's and Ag's filled d levels too high, so such a compound's gap is typically 0.6 to 1.1 eV too narrow, and can close."], "caution": "Some of these results are doubtful; see the notes after them.", "values": {"electron_mass_mₑ": 0.47, "electron_masses_by_direction_mₑ": {"at 18° from [110]": 0.37, "at 26° from [101]": 0.48, "at 10° from [1−1−1]": 0.61}, "electron_density_of_states_mass_mₑ": 0.5, "effective_density_of_conduction_states_at_300_K_per_cm3": 8.7e+18, "conduction_bottom_at": "zone-boundary point k = (0.5, 0.5, −0.5)", "distance_to_the_next_conduction_band_eV": 1.89, "hole_mass_mₑ": 0.4, "hole_masses_by_direction_mₑ": {"at 15° from the normal to the ab plane": 0.29, "at 15° from [1−11]": 0.38, "at 21° from [10−1]": 0.73}, "hole_density_of_states_mass_mₑ": 0.44, "effective_density_of_valence_states_at_300_K_per_cm3": 7.3e+18, "valence_top_at": "zone-boundary point k = (0.5, 0.5, −0.5)", "distance_to_the_next_valence_band_eV": 1.51}, "structure": {"cell": {"a": 6.522, "b": 6.582, "c": 6.675, "alpha": 112.35, "beta": 114.11, "gamma": 100.65}, "sites": [["Ag", "1a", 0, 0, 0], ["Ag", "1a", 0.379, 0.3477, 0.0063], ["Ba", "1a", 0.2007, 0.6664, 0.531], ["Ge", "1a", 0.6655, 0.1412, 0.4871], ["Te", "1a", 0.0247, 0.5168, 0.9044], ["Se", "1a", 0.3093, 0.1692, 0.486], ["Se", "1a", 0.6575, 0.1313, 0.1251], ["Se", "1a", 0.7137, 0.8003, 0.5051]], "relaxed_in": "r²SCAN+rVV10", "starting_structure": "a calculated one from the Open Quantum Materials Database"}, "ground_state": {"method": "r²SCAN+rVV10", "program": "dft", "energy_above_hull_meV_per_atom": 25, "magnetic_order": "none"}, "notes_on_the_results": {"notes": ["The gap of these bands, 0.17 eV, is well under HSE06's with spin–orbit coupling, 0.64, so a light band's mass is probably too light."], "on_the_method": {"known_error": "These bands' gap is far from HSE06's, which our tests don't cover, and a light band's mass can then be off by a factor of two or more."}}, "run_times": {"this_property": ["r²SCAN+rVV10 single point with band energies, 5 runs (8 atoms, 5×5×5 k-mesh): from 19 s to 29 s (both of those: bands at 320 k-points) on 16 vCPUs (AMD EPYC), summing to 2.1 min.", "BoltzTraP2, band interpolation and Boltzmann transport (8 atoms, 2 bands, 624 irreducible k-points): 8 s on 4 vCPUs (AMD EPYC).", "Together these used 34 vCPU-minutes."]}}